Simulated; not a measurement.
{"material": "amorphous Dy₂O₃ on GaN", "family": "amorphous insulators on GaN and silicon carbide", "design": {"channel": "GaN", "host": "Dy", "guest": null, "share": 0.3, "nitrogen": 0}, "what": "one cell of amorphous Dy₂O₃", "formula": "Dy38O57", "method": "Quenched from the melt with the learned potential PET-MAD, which also gave the vibrations, and relaxed with its cell in r²SCAN (our DFT code). The gap with vibrations is from one snapshot, so its difference from the gap at rest is noisy. A gap is at Γ. It passes over one filled level for every 20 anions, and up to as many empty ones that are spread over fewer than ten atoms. The optical permittivity is from r²SCAN in VASP.", "check_against_measurements": {"summary": "Barriers for holes were compared with 18 photoemission values from three groups, mostly of simple oxides on GaN. A change of insulator within one group's values was 0.63 eV off, against 1.03 eV for predicting no change, but among the metal oxides alone it was hardly better than predicting no change. Barriers for electrons failed the same check (1.6 eV off, no better than no change), and oxynitrides, the interface's own dipole and the other properties are unchecked.", "properties": {"barrier for holes": {"bar": "missed, with an error in a change of 0.63 eV, where 0.5 was allowed and predicting no change gives 1.03", "least_change_taken_as_resolved": "0.65 eV"}}, "failed": {"barrier for electrons": "an error in a change of 1.63 eV, against a bar of 0.50 and 1.60 for predicting no change"}}, "known_limit": "Against 12 measured cases on GaN and SiC, ten of this method's conduction edges were within about 0.8 eV, as often high as low. MgO's was about 3 eV too low, and that of an oxide of Al and Ti 1.5 eV too high. So a change in the barrier for electrons between insulators was no better than predicting none. Where our DFT code holds a lanthanide's 4f shell in the core, it uses pslibrary's PAW files with an added f projector. That projector was set by agreement with VASP, so a repeat in VASP isn't wholly independent.", "caveats": ["The learned potential treated Dy as Y. DFT has Dy with its 4f shell in the core, so the edges leave out any 4f levels.", "By our own rule, a cell is partly crystallised if its cations' strongest Bragg peak is over half a perfect crystal's. Glassy ones have 0.15 to 0.4 of it, and some lie between.", "The hybrid's gaps of these glasses can miss those of real films by about 2 eV either way. Silica's is 9.9 eV against a measured 8.9 (Afanas'ev and Stesmans, 2000), and MgO's barriers on GaN are 2.3 eV for holes and 0.1 for electrons, against a measured 1.2 and 2.8 (Supardan and colleagues, 2019)."], "quench_ps": 13.8, "partly_crystallised": true, "density_g_cm3": 8.08, "optical_permittivity_zz": 3.841, "gap_ev": {"r2scan": 3.726, "hse06": 4.71, "dielectric_dependent_pbe0": 5.532, "dielectric_dependent_pbe0_with_vibrations": 5.29}, "cations": {"Dy": {"anions_around": 6.0, "median_bond_angstrom": 2.276}}, "largest_force_left_ev_angstrom": 0.05, "structure_from_learned_potential": {"lattice_angstrom": [[11.406, 0.0, 0.0], [0.0, 11.406, 0.0], [0.0, 0.0, 11.406]], "sites_fractional": [["O", 0.3979, 0.6967, 0.6109], ["Dy", 0.9312, 0.7947, 0.0799], ["O", 0.9167, 0.9717, 0.2278], ["O", 0.0142, 0.2339, 0.7446], ["Dy", 0.1905, 0.4555, 0.1452], ["O", 0.982, 0.7177, 0.2832], ["O", 0.4864, 0.2946, 0.3373], ["O", 0.1477, 0.4411, 0.7769], ["O", 0.5981, 0.5603, 0.0658], ["O", 0.6333, 0.9922, 0.3277], ["O", 0.58, 0.9071, 0.6889], ["O", 0.4623, 0.5396, 0.3194], ["O", 0.6431, 0.393, 0.8629], ["Dy", 0.9237, 0.3074, 0.1164], ["Dy", 0.332, 0.8449, 0.5189], ["Dy", 0.4424, 0.9611, 0.2895], ["O", 0.4182, 0.826, 0.1325], ["Dy", 0.3231, 0.4168, 0.4223], ["O", 0.7498, 0.7793, 0.1768], ["O", 0.4483, 0.0015, 0.4922], ["Dy", 0.1197, 0.1006, 0.634], ["Dy", 0.5983, 0.1791, 0.4449], ["Dy", 0.8367, 0.3621, 0.3982], ["Dy", 0.5646, 0.3791, 0.6812], ["O", 0.7646, 0.126, 0.8223], ["Dy", 0.6971, 0.9433, 0.8493], ["O", 0.3116, 0.5901, 0.0849], ["O", 0.6957, 0.5123, 0.4037], ["O", 0.4927, 0.0828, 0.152], ["O", 0.9825, 0.9967, 0.7336], ["Dy", 0.2678, 0.7432, 0.9702], ["Dy", 0.5974, 0.7495, 0.0732], ["O", 0.811, 0.4504, 0.2149], ["Dy", 0.6407, 0.2258, 0.95], ["O", 0.0553, 0.2029, 0.0013], ["O", 0.7591, 0.0519, 0.5317], ["Dy", 0.0616, 0.3828, 0.607], ["Dy", 0.6402, 0.9006, 0.4985], ["O", 0.2133, 0.5508, 0.3114], ["O", 0.0692, 0.0257, 0.4325], ["O", 0.7936, 0.1756, 0.0553], ["O", 0.1932, 0.5152, 0.546], ["Dy", 0.0878, 0.6387, 0.4312], ["Dy", 0.1866, 0.2783, 0.8767], ["O", 0.9464, 0.503, 0.4784], ["O", 0.5232, 0.0944, 0.8686], ["Dy", 0.3923, 0.2376, 0.1778], ["Dy", 0.1087, 0.9076, 0.2688], ["Dy", 0.3104, 0.5285, 0.7026], ["O", 0.6198, 0.9395, 0.0218], ["O", 0.4436, 0.4672, 0.5629], ["Dy", 0.7296, 0.5667, 0.8786], ["O", 0.1278, 0.707, 0.8452], ["Dy", 0.1482, 0.1859, 0.3553], ["Dy", 0.609, 0.4342, 0.2299], ["O", 0.2629, 0.05, 0.2611], ["Dy", 0.4369, 0.9885, 0.9979], ["O", 0.4772, 0.7818, 0.387], ["Dy", 0.0648, 0.8289, 0.7114], ["Dy", 0.4428, 0.4629, 0.9676], ["O", 0.7206, 0.3166, 0.5612], ["O", 0.6396, 0.592, 0.6816], ["Dy", 0.3485, 0.6786, 0.2587], ["O", 0.2478, 0.3209, 0.2698], ["Dy", 0.8079, 0.6471, 0.301], ["Dy", 0.8882, 0.0846, 0.3862], ["Dy", 0.8248, 0.6066, 0.5933], ["Dy", 0.8272, 0.1877, 0.6527], ["Dy", 0.5477, 0.6134, 0.4827], ["O", 0.9851, 0.2501, 0.2814], ["O", 0.9841, 0.7198, 0.585], ["O", 0.4007, 0.3872, 0.7961], ["O", 0.859, 0.9317, 0.9676], ["Dy", 0.7362, 0.0143, 0.1606], ["O", 0.9515, 0.2328, 0.5131], ["O", 0.1287, 0.8268, 0.0917], ["Dy", 0.0198, 0.5515, 0.8795], ["O", 0.0393, 0.4455, 0.0364], ["O", 0.7279, 0.7333, 0.4705], ["O", 0.3897, 0.6206, 0.8608], ["O", 0.7465, 0.2088, 0.3217], ["Dy", 0.4287, 0.0678, 0.7006], ["O", 0.2994, 0.3383, 0.0302], ["O", 0.6526, 0.7459, 0.8871], ["O", 0.2121, 0.924, 0.64], ["O", 0.5224, 0.2034, 0.6225], ["Dy", 0.9408, 0.0939, 0.903], ["O", 0.2586, 0.1379, 0.7667], ["O", 0.2216, 0.7887, 0.3744], ["Dy", 0.5028, 0.7416, 0.7644], ["O", 0.3828, 0.8639, 0.8682], ["O", 0.1977, 0.2658, 0.5218], ["O", 0.8788, 0.5196, 0.7554], ["O", 0.8798, 0.6455, 0.9745], ["O", 0.5374, 0.3251, 0.0855]]}, "structure_after_r2scan": {"lattice_angstrom": [[11.079, 0.131, 0.568], [0.131, 11.354, 0.165], [0.568, 0.165, 11.612]], "sites_fractional": [["O", 0.4032, 0.7088, 0.6169], ["Dy", 0.957, 0.7984, 0.0793], ["O", 0.9329, 0.9694, 0.1972], ["O", 0.9879, 0.2304, 0.7404], ["Dy", 0.1849, 0.4595, 0.163], ["O", 0.9892, 0.7057, 0.2735], ["O", 0.468, 0.2767, 0.3504], ["O", 0.1391, 0.4366, 0.7879], ["O", 0.5889, 0.575, 0.0124], ["O", 0.6763, 0.9883, 0.3179], ["O", 0.586, 0.9161, 0.6893], ["O", 0.4693, 0.5308, 0.3281], ["O", 0.6223, 0.3755, 0.8641], ["Dy", 0.9154, 0.3165, 0.1154], ["Dy", 0.3328, 0.848, 0.5122], ["Dy", 0.4867, 0.9496, 0.2833], ["O", 0.4715, 0.8131, 0.1411], ["Dy", 0.3178, 0.4137, 0.4309], ["O", 0.7637, 0.7858, 0.1717], ["O", 0.4611, 0.9966, 0.4725], ["Dy", 0.1256, 0.1148, 0.6491], ["Dy", 0.5808, 0.1752, 0.4643], ["Dy", 0.8336, 0.3677, 0.4102], ["Dy", 0.5514, 0.3629, 0.6904], ["O", 0.7437, 0.1276, 0.8213], ["Dy", 0.7415, 0.9311, 0.8143], ["O", 0.3119, 0.592, 0.0889], ["O", 0.6938, 0.5065, 0.4108], ["O", 0.5463, 0.0823, 0.1385], ["O", 0.9444, 0.9958, 0.725], ["Dy", 0.2682, 0.7358, 0.9622], ["Dy", 0.6572, 0.7429, 0.0341], ["O", 0.8072, 0.4606, 0.2142], ["Dy", 0.6204, 0.2073, 0.9657], ["O", 0.0473, 0.2202, 0.9918], ["O", 0.7615, 0.0494, 0.5179], ["Dy", 0.0414, 0.4012, 0.6313], ["Dy", 0.6455, 0.9008, 0.4978], ["O", 0.2208, 0.551, 0.3212], ["O", 0.0533, 0.0347, 0.3958], ["O", 0.7964, 0.1774, 0.0473], ["O", 0.1843, 0.5284, 0.5571], ["Dy", 0.0876, 0.6509, 0.43], ["Dy", 0.213, 0.2858, 0.8907], ["O", 0.9402, 0.5165, 0.4815], ["O", 0.4533, 0.1261, 0.9135], ["Dy", 0.3892, 0.2239, 0.1846], ["Dy", 0.1345, 0.925, 0.253], ["Dy", 0.3034, 0.532, 0.7053], ["O", 0.6322, 0.9353, 0.9794], ["O", 0.4366, 0.4583, 0.5701], ["Dy", 0.7193, 0.5432, 0.8587], ["O", 0.108, 0.7173, 0.8671], ["Dy", 0.1105, 0.2123, 0.3863], ["Dy", 0.6123, 0.4001, 0.256], ["O", 0.3097, 0.0312, 0.21], ["Dy", 0.4317, 0.9715, 0.0293], ["O", 0.4868, 0.7749, 0.3856], ["Dy", 0.0512, 0.8346, 0.7212], ["Dy", 0.4417, 0.4622, 0.9711], ["O", 0.7073, 0.2998, 0.5648], ["O", 0.632, 0.5723, 0.6848], ["Dy", 0.3691, 0.6742, 0.2535], ["O", 0.24, 0.3177, 0.2842], ["Dy", 0.8071, 0.644, 0.2958], ["Dy", 0.8644, 0.0806, 0.3443], ["Dy", 0.8226, 0.622, 0.5991], ["Dy", 0.8249, 0.1703, 0.6438], ["Dy", 0.5439, 0.6082, 0.4859], ["O", 0.9686, 0.2572, 0.2776], ["O", 0.9818, 0.7347, 0.5941], ["O", 0.3797, 0.3856, 0.8087], ["O", 0.8783, 0.9299, 0.9611], ["Dy", 0.7446, 0.9966, 0.1237], ["O", 0.9567, 0.2564, 0.514], ["O", 0.1531, 0.838, 0.0875], ["Dy", 0.0085, 0.5541, 0.8933], ["O", 0.0408, 0.4618, 0.0516], ["O", 0.7265, 0.7281, 0.4723], ["O", 0.3844, 0.6178, 0.8506], ["O", 0.7235, 0.2399, 0.3271], ["Dy", 0.4199, 0.0519, 0.7514], ["O", 0.2968, 0.3369, 0.0503], ["O", 0.6929, 0.7418, 0.8328], ["O", 0.2022, 0.9283, 0.6401], ["O", 0.5001, 0.1872, 0.6429], ["Dy", 0.9332, 0.1164, 0.9001], ["O", 0.2348, 0.128, 0.7841], ["O", 0.2302, 0.7972, 0.3674], ["Dy", 0.5134, 0.7412, 0.7617], ["O", 0.3921, 0.8702, 0.8771], ["O", 0.1947, 0.2708, 0.5401], ["O", 0.8945, 0.5117, 0.7482], ["O", 0.8504, 0.6473, 0.978], ["O", 0.536, 0.3348, 0.1019]]}, "run_times": ["r²SCAN and HSE06 on the channel's crystal in our DFT code (4 atoms): 11 s on 16 vCPUs (Intel Xeon).", "melt, quench and vibrations of the glass with PET-MAD, 6 runs (95 atoms): 777 to 1,627 s each on 4 vCPUs (Intel Xeon).", "r²SCAN relaxation of the glass in our DFT code, 6 runs (95 atoms): 201 to 545 s each on 16 vCPUs (AMD EPYC, Intel Xeon).", "levels of the glass in our DFT code, once with HSE06 and twice with dielectric-dependent PBE0, 6 runs (95 atoms): 200 to 329 s each on 16 vCPUs (AMD EPYC).", "melt and quench of the insulator on the channel with PET-MAD, 10 runs (277 atoms): 1,134 to 7,802 s each on 16 vCPUs (AMD EPYC).", "r²SCAN relaxation of the stack in our DFT code, 10 runs (367 atoms): 356 to 1,634 s each on 16 vCPUs (AMD EPYC, Intel Xeon)."]}